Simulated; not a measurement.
{"formula": "Sr2AuSb2", "space_group": "C2/m", "property": "optical response and colour of a metal", "method": {"name": "r²SCAN+rVV10", "program": "dft", "known_error": "In our tests on 21 metals, its reflectance near 633 nm missed the measured one by 4 percentage points in the median, but by 19 to 28 in copper, TiN and AuAl₂, and in an earlier test by 38 in VN."}, "notes": ["The spectrum is that of independent particles, without local fields or spin–orbit coupling. The free electrons' damping isn't calculated, but taken as 0.1 eV. The transitions between bands are smeared by 0.1 eV, and their lifetimes, which would smooth peaks and dips, are left out.", "A reflectance is a flat surface's at normal incidence, and the colour is that of its mirror reflection in daylight. They and ε are means over polarisations. The film is free-standing and has that mean ε, and the sunlight is AM1.5G. The sphere is far smaller than the wavelength, and a value for a range is a mean over photon energy.", "r²SCAN+rVV10 puts the filled d bands of Au too high, so any transitions from them begin too low, in a true metal by some tenths of an eV."], "caution": "Some of these results are doubtful; see the notes after them.", "values": {"unscreened_plasma_energy_of_free_electrons_eV": null, "polarisation_of_plasmon_and_onset": "none, as they are those of the mean ε", "lowest_plasmon_eV": null, "interband_onset_eV": null, "reflectance_percent": {"450 nm": 41, "550 nm": 45, "633 nm": 41, "650 nm": 41}, "permittivity_at_633_nm": {"ε1": 12, "ε2": 13}, "interband_ε2": {"0.5 eV": 3.0, "0.75 eV": 2.6, "1 eV": 3.6, "1.25 eV": 10, "1.5 eV": 12, "2 eV": 13, "3 eV": 12, "5 eV": 6.5}, "colour_CIELAB": {"L*": 72, "a*": -3, "b*": 2, "C*": 4}, "sunlight_absorbed_by_an_opaque_piece_percent": 59, "daylight_through_a_10_nm_film_percent": 27, "width_of_hyperbolic_range_eV": 0.0, "absorption_of_a_small_sphere_in_water_um2_per_um3": {"400 to 700 nm": 13, "700 to 1350 nm": 2.9}, "mean_interband_ε2_from_800_to_2500_nm": 6.3}, "structure": {"cell": {"a": 12.096, "b": 4.643, "c": 11.86, "beta": 112.86}, "sites": [["Sr", "4i", 0.0754, 0, 0.3978], ["Sr", "4i", 0.3096, 0, 0.8471], ["Au", "4i", 0.4238, 0, 0.1874], ["Sb", "4i", 0.0651, 0, 0.9227], ["Sb", "4i", 0.3349, 0, 0.366]], "relaxed_in": "r²SCAN+rVV10", "starting_structure": "a calculated one from the Alexandria database"}, "ground_state": {"method": "r²SCAN+rVV10", "program": "dft", "energy_above_hull_meV_per_atom": 79, "magnetic_order": "none"}, "notes_on_the_results": {"notes": ["In this method it is a semimetal, whose few free carriers depend on how the Fermi level is smeared. Their plasma energy comes out about 1.2 eV (1.7 along b, 1.2 at 15° from c and 0.6 at 38° from a), which is too rough to count as a value, and the plasmon gets none either.", "Up to 8 eV, the mean ε₂ of the transitions between bands has a local peak of 17 at 2.2 eV. It is already over 1 at 0.3 eV, the lowest energy that is looked at, so no onset is given.", "At 633 nm, by axis, ε is 6.6 + 9.2i nearly perpendicular to the bc plane, 14 + 12i along b and 15 + 18i at 8° from c. Depending on the polarisation, the reflectance runs from 33 to 48%, a contrast of 15 points.", "The absorption of a small sphere of it in water has no strong, clear peak between 0.5 and 5 eV, but rises to 68 μm² per μm³ by 5 eV. The sphere's plasmon needs ε₁ near −3.5 and a small ε₂.", "From 2.83 eV to 6.20 eV, ε₁ is negative for one polarisation and positive for another, and that is the widest of several such stretches. But to count as hyperbolic it has to be larger in size than ε₂ in both, and no such range is 0.05 eV wide. Within that stretch it comes nearest at 3.56 eV, where ε is −5.4 + 8.6i at 30° from c and 4.8 + 6.5i at 53° from a."]}, "run_times": {"this_property": ["r²SCAN+rVV10 single point with independent-particle optics (10 atoms, 240 k-points, 173 bands, k·p interpolation between the k-points): 78 s on 16 vCPUs (AMD EPYC)."]}}